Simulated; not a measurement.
{"formula": "TaRh2Pd", "space_group": "P4/mmm", "property": "orbital make-up of the electronic states", "method": {"name": "r²SCAN, with Löwdin's projections of the states", "program": "our DFT code", "known_error": "In our tests on 61 crystals, our DFT code and VASP agreed within 0.05 eV on a centre and 1 point on a share nine times in ten, but another choice of orbitals often changes a share by 10 to 60% of itself, and typically moves a centre by 0.1 eV, or by 0.3 for an early metal's d and 0.7 for a metal's p."}, "notes": ["Our DFT code projects the states on free atoms' orbitals, made orthogonal by Löwdin's method, and our own script averages over energy, so counts and shares are approximate.", "A shell's centre is the mean energy of the middle 80% of its filled states, over all its element's atoms, and its marks are the means around their 10% and 90% points. Its count includes its share of the bonds, so a formally empty shell has one too.", "Energies are from the Fermi level, and states are counted down to −12 eV, or −17 for Ta 5d. A shell may have gaps between its marks, so its centre is a mean and needn't be a level. Weight in a distant band can pull a mark far out, and the centre too.", "Densities of states are of both spins, and are converged to about 5%, except beside narrow peaks and in dips. Those at the Fermi level are averaged over about 0.1 eV, so beside a steep edge they take in its tail.", "The rest of the states lies in shells that aren't named, such as most elements' outer s, or in no orbital, as between the atoms. Most metals' empty p shells aren't projected on, so their neighbours' counts and shares take in part of that weight.", "These states are calculated without spin–orbit coupling, which would split Ta 5d."], "structure": {"cell": {"a": 3.937, "c": 3.784}, "sites": [["Ta", "1a", 0, 0, 0], ["Rh", "2e", 0, 0.5, 0.5], ["Pd", "1c", 0.5, 0.5, 0]], "relaxed_in": "r²SCAN", "starting_structure": "a calculated one from the Alexandria database"}, "values": {"filled_shells": {"Ta 5d": {"electrons_per_atom": 3.7, "centre_eV": -3.44, "lower_mark_eV": -5.6, "upper_mark_eV": -1.1}, "Rh 4d": {"electrons_per_atom": 8.3, "centre_eV": -2.91, "lower_mark_eV": -5.3, "upper_mark_eV": -0.9}, "Pd 4d": {"electrons_per_atom": 9.1, "centre_eV": -3.86, "lower_mark_eV": -5.6, "upper_mark_eV": -1.5}}, "states_at_the_fermi_level_per_eV_per_atom": 0.8, "mean_states_per_eV_per_atom_in_ranges_from_the_fermi_level": {"−1.5 to 0 eV": 0.88, "−0.3 to 0 eV": 0.73, "0 to 0.3 eV": 0.59, "0 to 1.5 eV": 0.59}, "shares_at_the_fermi_level_percent": {"Rh 4d": 68, "Pd 4d": 22, "Ta 5d": 6, "the rest": 5}, "states_at_the_fermi_level_per_eV_per_atom_of_its_element": {"Ta 5d": 0.18, "Rh 4d": 1.09, "Pd 4d": 0.7}}, "ground_state": {"method": "r²SCAN", "program": "our DFT code", "energy_above_hull_meV_per_atom": 32, "magnetic_order": "none"}, "notes_on_the_results": {"notes": ["Within 1.5 eV of the Fermi level the density of states, per eV and atom and averaged over about 0.1 eV, is highest (1.55) at +1.45 eV. Within 1.5 eV of the Fermi level it is lowest (0.092) at +0.65 eV."]}, "run_times": {"this_property": ["Our DFT code, r²SCAN single point with density of states (4 atoms, 9×9×9 k-mesh, 17×17×17 k-mesh for the density of states): 22 s on 4 vCPUs (AMD EPYC)."]}}